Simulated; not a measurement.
{"formula": "Co2B", "space_group": "I4/mcm", "property": "relaxed structure and ground state", "method": {"name": "revPBE+D3", "program": "dft", "in_general": "The crystal is relaxed with density functional theory in a plane-wave PAW code, using revPBE+D3, with spin. That is revPBE, a GGA functional, with the D3(BJ) correction for dispersion forces. DFT starts from a learned potential's guess (PET-MAD or PET-OMat) where that lies near the starting structure, and from the starting structure too where the guess goes far. A few collinear magnetic orders are tried wherever a moment survives, and the relaxation keeps the starting symmetry unless such an order lowers it. All this is at 0 K, for perfectly ordered crystals, without zero-point energy, spin–orbit coupling or a Hubbard U."}, "structure": {"cell": {"a": 4.9, "c": 4.177}, "sites": [["Co", "8h", 0.1667, 0.6667, 0], ["B", "4a", 0, 0, 0.25]], "relaxed_in": "revPBE+D3", "starting_structure": "a measured one from the Crystallography Open Database", "before_relaxation": {"space_group": "I4/mcm", "cell": {"a": 5.016, "c": 4.22}, "sites": [["Co", "8h", 0.1663, 0.6663, 0], ["B", "4a", 0, 0, 0.25]]}}, "values": {"volume_Å3_per_atom": 8.36, "density_g_per_cm3": 8.52, "formation_energy_eV_per_atom": -0.306, "band_gap_eV": 0.0, "magnetic_order": "ferromagnetic", "net_spin_moment_μB_per_formula_unit": 1.93, "largest_atomic_spin_moment_μB": 1.0}, "measured": ["Measured at an unlisted temperature: a = 5.016 Å and c = 4.220 Å (Anisotropy in single-crystal refractory compounds, Proceedings of an international symposium 1, 3, 1968; COD 1511063). The relaxed volume is 5.5% smaller. In the measured cell, the relaxed fractional coordinates put every atom within 0.01 Å of its measured place."], "notes_on_the_results": {"notes": ["Relaxed Co₂B: space group I4/mcm, 6 atoms in the primitive cell, 8.36 Å³ per atom, 8.52 g/cm³", "Neighbours: Co has 4 B at 2.10 Å and 11 Co at 2.31 to 2.65 Å. B has 2 B at 2.09 Å and 8 Co at 2.10 Å.", "Formation energy: −0.306 eV per atom, from ferromagnetic hcp Co (space group P6_3/mmc) and α-rhombohedral B (space group R-3m).", "Magnetism: ferromagnetic, with a net moment of 1.93 μB per formula unit (μ₀M = 0.895 T). The moments within atomic spheres, whose radii are about 0.4 of each atom's shortest bond and so grow with it, are Co 1.00, B −0.05 μB.", "This is the lowest state found from ten collinear starts. On the structure relaxed from parallel spins, rougher runs with fewer k-points give the states these energies in meV per Co, by the share of Co–Co pairs that are opposed: parallel, 0; none at 2.31 Å, half at 2.39 Å and half at 2.58 Å, +36; none at 2.31 Å, half at 2.39 Å and none at 2.58 Å (0.8 μB on Co), +43; none at 2.31 Å, none at 2.39 Å and all at 2.58 Å (0.6 μB on Co), +50; all at 2.31 Å, none at 2.39 Å and half at 2.58 Å (0.6 μB on Co), +62. With each relaxed and with the full k-points, the best other state lies 29 meV per Co higher. The list leaves out further states, from +63 up.", "Band gap (revPBE+D3): none, so it is a metal. The density of states at the Fermi level, averaged over about 0.1 eV, is 1.00 per eV per atom. Its spin polarisation is 48%, in favour of the minority spin."]}, "run_times": {"this_calculation": ["revPBE+D3 single point, 12 runs: from 5 s (6 atoms, 9×9×9 k-mesh, light settings) to 28 s (24 atoms, 192 k-points, spin-polarised, light settings) on 4 vCPUs (Intel Xeon), summing to 2.8 min.", "revPBE+D3 single point (12 atoms, 864 k-points, spin-polarised): 6 s on 16 vCPUs (AMD EPYC).", "revPBE+D3 relaxation (6 atoms, 9×9×9 k-mesh, spin-polarised, 6 steps): 18 s on 4 vCPUs (Intel Xeon).", "revPBE+D3 relaxation, 2 runs (12 atoms, 360 k-points, spin-polarised): 5 s (6 steps) and 8 s (7 steps) on 16 vCPUs (AMD EPYC).", "revPBE+D3 single point, 2 runs (spin-polarised, light settings): 43 s (12 atoms, 360 k-points) and 76 s (6 atoms, 9×9×9 k-mesh) on 4 vCPUs (Intel Xeon).", "revPBE+D3 single point (6 atoms, 9×9×9 k-mesh, spin-polarised, light settings): 10 s on 16 vCPUs (AMD EPYC).", "revPBE+D3 single point with band energies (6 atoms, 12×12×12 k-mesh, bands at 349 k-points, spin-polarised): 18 s on 4 vCPUs (Intel Xeon).", "s-dftd3, D3 dispersion energies at several volumes (6 atoms): 1 s on 4 vCPUs (AMD EPYC).", "Together these used 29 vCPU-minutes."]}}